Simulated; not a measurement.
{"formula": "LiLa4RhO8", "space_group": "Cmmm", "property": "Bader charges", "method": {"name": "r²SCAN, with Bader's analysis of the density", "program": "our DFT code", "known_error": "In our tests on over 100 crystals, our DFT code's and VASP's mean charges of an element differed by 0.01 e in the median, and by about 0.3 e at most, in perchlorates, where our DFT code's match a calculation with all the electrons."}, "notes": ["Sites are numbered by element in the order of the structure's list, and are given only where an element's atoms differ by 0.05 e or more.", "A Bader charge is not an oxidation state: in a salt it's usually smaller, and in an alloy it also counts how the atoms share the space.", "Our own script averages the atoms' charges, and gives any maximum of the density on a bond between two like atoms of a non-metal or metalloid to those atoms.", "The remaining notes are on the crystal's structure and ground state.", "r²SCAN can choose the wrong magnetic order, or give one to a crystal that really has none."], "caution": "The crystal's structure or ground state is in some doubt; see the notes after the results.", "values": {"mean_charges_e": {"Li": 0.91, "La": 2.11, "Rh": 1.09, "O": -1.3}, "charges_of_unlike_sites_e": {"O1": -1.36, "O2": -1.25}, "mean_basin_volumes_Å3": {"Li": 3.7, "La": 18.2, "Rh": 16.6, "O": 14.0}}, "structure": {"cell": {"a": 5.746, "b": 12.536, "c": 5.697}, "sites": [["Li", "2a", 0, 0, 0], ["La", "4i", 0, 0.3517, 0], ["La", "4j", 0, 0.1503, 0.5], ["Rh", "2c", 0.5, 0, 0.5], ["O", "8m", 0.25, 0.25, 0.2477], ["O", "8o", 0.2548, 0, 0.2592]], "relaxed_in": "r²SCAN", "starting_structure": "a calculated one, made by putting other elements into a structure from the Materials Project or the Crystallography Open Database and relaxing it with the learned potential PET-OMat"}, "ground_state": {"method": "r²SCAN", "program": "our DFT code", "energy_above_hull_meV_per_atom": 17, "magnetic_order": "antiferromagnetic"}, "notes_on_the_results": {"notes": ["The remaining notes are on the crystal's structure and ground state.", "The crystal lies 17 meV per atom above another structure of this formula, one built by analogy with a form of LiLa₄NiO₈, in space group Cmmm too but with its atoms arranged differently.", "Without a U, the gap in r²SCAN of a compound with moments on an open d shell can be several times too narrow.", "The ground state leaves out spin–orbit coupling, which is strong on Rh, and can change or remove the moments, and with them the order and any gap."]}, "run_times": {"this_property": ["Our DFT code, r²SCAN single point with Bader charges (28 atoms, 128 k-points, spin-polarised): 54 s on 16 vCPUs (Intel Xeon)."]}}